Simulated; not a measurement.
{"formula": "RbGeVSe3", "space_group": "P2_1/m", "property": "band gap", "method": {"name": "HSE06, without phonons or spin–orbit coupling", "program": "dft", "known_error": "In our tests on 44 magnetic insulators of 3d metals, HSE06 missed the measured gap, mostly an edge of absorption, by 0.7 eV on average, and was usually too wide."}, "notes": ["The least direct gap is taken within one spin.", "HSE06 can open a false gap in a magnetic chalcogenide, pnictide or intermetallic compound of V, Cr, Fe, Co or Ni that is really a metal, or make a real gap far too wide: in one of our tests three times the measured one.", "Coordinates of k are in the reciprocal axes of the conventional cell.", "The remaining notes are on the crystal's structure and ground state.", "r²SCAN+rVV10 can choose the wrong magnetic order, or give one to a crystal that really has none."], "caution": "The crystal's structure or ground state is in some doubt; see the notes after the results.", "structure": {"cell": {"a": 8.551, "b": 3.8, "c": 10.493, "beta": 113.11}, "sites": [["Rb", "2e", 0.058, 0.25, 0.2695], ["Ge", "2e", 0.428, 0.25, 0.558], ["V", "2e", 0.5248, 0.25, 0.1324], ["Se", "2e", 0.2947, 0.25, 0.9031], ["Se", "2e", 0.6371, 0.25, 0.7933], ["Se", "2e", 0.749, 0.25, 0.4016]], "relaxed_in": "r²SCAN+rVV10", "starting_structure": "a calculated one from the Open Quantum Materials Database"}, "values": {"band_gap_eV": 0.11, "gap_type": "between opposite spins", "valence_top_at": "zone-boundary point k = (0.5, 0, 0)", "conduction_bottom_at": "zone-boundary point k = (0.5, 0, −0.5)", "least_direct_gap_eV": 0.25, "least_direct_gap_at": "zone-boundary point k = (0, 0, 0.5)"}, "ground_state": {"method": "r²SCAN+rVV10", "program": "dft", "energy_above_hull_meV_per_atom": 31, "band_gap_eV": 0.19, "magnetic_order": "ferromagnetic", "kind_of_order_is_decided_in_this_method": false}, "notes_on_the_results": {"notes": ["The valence top is in the minority spin, and the conduction bottom in the other.", "The remaining notes are on the crystal's structure and ground state.", "The magnetic order is undecided, since the lowest states are too close to rank with confidence.", "Calculated moments can open a gap as narrow as this crystal's in one that is really a metal, as r²SCAN's do in TaSe₂, though a real gap may also be wider."]}, "run_times": {"this_property": ["HSE06 single point with band energies, 3 runs (12 atoms, 30 k-points, spin-polarised): from 1.8 min (bands at 5 k-points) to 2.7 min (bands at 11 k-points) on 16 vCPUs (Intel Xeon), summing to 6.9 min.", "PBEsol+U single point, 2 runs (12 atoms, 12 k-points, spin-polarised): 10 to 19 s each on 4 vCPUs (Intel Xeon).", "PBEsol+U search for the lowest filling of the orbitals (12 atoms, 12 k-points, spin-polarised, light settings): 48 s on 4 vCPUs (Intel Xeon).", "Together these used 1.9 vCPU-hours."]}}